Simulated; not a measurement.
{"formula": "LaIn2", "space_group": "Imma", "property": "surface energy and work function", "of": {"face": "(0 1 1)", "termination": "In, with In at 1.07 Å and La at 1.21 Å beneath it as cut"}, "method": {"name": "r²SCAN on a slab", "program": "dft"}, "notes": ["The cut breaks 20.9 La–In (3.48 to 3.99 Å), 10.4 In–In (3.04 to 3.06 Å) and 3.5 La–La (4.03 Å) bonds per nm², for the two new faces together.", "The slab is bare and stoichiometric. A learned potential (PET-OMat) chose its cut and starting positions, from which r²SCAN relaxed it."], "caution": "Some of these results are doubtful; see the notes after them.", "values": {"surface_energy_J_per_m2": null, "work_function_eV": null}, "structure": {"cell": {"a": 4.778, "b": 7.75, "c": 9.219}, "sites": [["La", "4e", 0, 0.25, 0.0597], ["In", "8h", 0, 0.0536, 0.6597]], "relaxed_in": "r²SCAN", "starting_structure": "a calculated one from the Materials Project", "slab": {"atoms": 12, "thickness_A": 11.9, "surface_cell": {"a": 4.78, "b": 6.48, "gamma": 68.4}}}, "ground_state": {"method": "r²SCAN", "program": "dft", "energy_above_hull_meV_per_atom": 0, "magnetic_order": "ferromagnetic"}, "notes_on_the_results": {"notes": ["More than 3.5 Å below the face, neighbouring atoms move 1.4 Å against each other as the slab relaxes, so it may no longer be a piece of this crystal. So its figures are unreliable, and none is given as a value.", "The remaining notes are on the crystal's structure and ground state.", "Learned potentials relaxed some other structures of this formula and put them higher, and DFT didn't calculate them, so one may still be lower.", "DFT often gives a metal weak moments that the real one lacks, so this one's may not be real."], "on_the_method": {"known_error": "None applies, since it gives no value."}}, "run_times": {"this_property": ["The learned potential PET-OMat, first guess at the structure, which DFT may not use (6 atoms): 13 s on 4 vCPUs (Intel Xeon).", "The learned potential PET-OMat, screening and relaxations of candidate slabs, 4 runs (at most 96 atoms): from 23 s (1 face) to 77 s (12 faces) on 16 vCPUs, summing to 2.5 min.", "r²SCAN relaxation in a fixed cell, 6 runs (spin-polarised, cell with vacuum): from 47 s (18 atoms, 40 k-points, 5 steps) to 3.3 min (12 atoms, 64 k-points, 14 steps) on 16 vCPUs, summing to 11 min.", "r²SCAN single point, 9 runs: from 26 s (12 atoms, 144 k-points, cell with vacuum) to 3.2 min (6 atoms, 1,584 k-points, spin-polarised) on 16 vCPUs (Intel Xeon), summing to 14 min.", "Together these used 7.1 vCPU-hours.", "These runs were for 5 cuts of its faces together."]}}